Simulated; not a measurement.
{"reaction": "TiI4 + H2O → TiI3(OH) + HI", "what": "Exchange of I in titanium tetraiodide with H2O, in the gas", "ligands": {"OH": "hydroxo"}, "about": "Each species is calculated as one uncharged molecule in vacuum, in its lowest form found, whatever its form in a real solid, liquid or vapour. Molecules are chosen to fill series, and some have never been made.", "series": ["Exchange of I in MI4 with H2O, in the gas", "Exchange of X in TiX4 with H2O, in the gas", "Exchange of I in TiI4 with a co-reactant, in the gas"], "method": {"program": "The DFT code, in Gaussian basis sets, with all electrons and scalar relativity (X2C).", "structures": "Shapes, conformers and spins were searched with the learned potential OrbMol-v2. The lowest few of each spin were then relaxed in PBE0-D3(BJ), which also gave the harmonic vibrations. That used x2c-TZVPPall on C and H, and the energies' basis on other atoms.", "energies": "Single points on those structures, each with a search for lower electronic states, in x2c-TZVPPall (quadruple zeta from K on) with added diffuse functions, and with no counterpoise correction. Open shells are unrestricted, and so is a singlet where that lowers it. Each species has the spin that is lowest in ωB97M-V, which is the main method. ωB97M(2) is a double hybrid.", "CCSD(T)": "On restricted Hartree–Fock orbitals, in x2c-TZVPPall, plus MP2's change on going to x2c-QZVPPall with added diffuse functions. Hf to Hg instead have cc-pwCVTZ-PP and cc-pwCVQZ-PP, with core potentials. The valence is correlated, with any shells just under it, and the rest is frozen. It isn't extrapolated to a complete basis.", "thermal_terms": "An ideal gas at 1 bar, of rigid rotors with PBE0-D3(BJ)'s unscaled harmonic vibrations. The entropy of modes under about 100 cm⁻¹ is damped by Grimme's formula. Only one conformer counts, so entropies and free energies of floppy molecules are rough. All the methods share these terms, and the spin–orbit shift.", "charges_and_bond_orders": "Intrinsic charges and spin populations come from the DFT code's own form of intrinsic atomic orbitals, and bond orders are Wiberg–Mayer indices in similar orbitals.", "spin_orbit_coupling": "Its shift is that of self-consistent two-component PBE0, in a triple-zeta basis with spin–orbit core potentials on heavy atoms. A light degenerate radical has its first-order lowering instead, and a free F, Cl or Br atom has its hydride's shift plus that lowering (an atom's from the DFT code's built-in PBE atom)."}, "check_against_measurements": "This reaction counts as unchecked, as the check had too few cases like it. On 30 measured exchange enthalpies (nearly all the mean, per ligand, of replacing all of a centre's halides, methyls or hydrides with HF or water), ωB97M-V is off by a mean of 5 kJ/mol (11%), and passes the marks that were set beforehand.", "check_of_the_search": "Of 139 random reactions that were searched again, with 2.5 times the effort and other random starts, 0 of 263 species and 2 of 32 saddles came out over 4 kJ/mol lower. The largest fall in a barrier was 41 kJ/mol (13%). The reaction enthalpies moved by a mean of 0.1 kJ/mol (0.04%). That leaves out 1 whose repeat hadn't ended.", "products_less_reactants": {"enthalpy_at_298_K_kJ_per_mol": {"ωB97M-V": -8.3, "PBE0-D3(BJ)": 9.9, "r²SCAN-D4": 3.9, "ωB97M(2)": 24.3, "CCSD(T)": 11.7}, "agreement": "The 5 values disagree on its sign. They span 33 kJ/mol, or 392% of ωB97M-V's.", "its_parts_kJ_per_mol": {"ωB97M-V electronic energy": 3.2, "spin–orbit shift": 1.2, "PBE0-D3(BJ) zero-point energy": -12.9, "heating to 298 K": 0.3}, "PBE0-D3(BJ)_entropy_at_298_K_J_per_mol_K": 40, "ωB97M-V_Gibbs_energy_at_1_bar_kJ_per_mol": {"298 K": -20, "500 K": -29, "700 K": -39}, "D3(BJ)_dispersion's_part_of_PBE0's_value_kJ_per_mol": 7.3}, "barrier": {"path": "One step, in the reactant's spin, in which one molecule of the co-reactant binds to the centre, and passes a hydrogen to the leaving ligand's donor atom. No other mechanism was searched, and one may be faster. Any complex of the two reactants isn't calculated here. Where a Lewis acid meets a base such as NH3 or H2O, the barrier from their complex can be higher by 100 kJ/mol or more.", "search": "It's the lowest found in 16 tries with the learned potential OrbMol-v2, refined in PBE0-D3(BJ). It was followed downhill to both sides in PBE0-D3(BJ) too.", "check_against_measurements": "This kind of step is unchecked, as the check had no such case. A check on 9 measured activation energies (of β-hydride elimination from alkyls of B, Al and Ga, and of the decay of SiH4, Si2H6 and GeH4) missed its marks, as only 5 gave a saddle in PBE0. With ωB97M-V added for such saddles, 9 of the same cases give one, and ωB97M-V is off by a mean of 10 kJ/mol (6.3%), and most on Si2H6, whose saddle lies under its products. Its changes between like molecules are 83% off, and too few are clear for a verdict.", "from_the_separate_reactants_to_the_saddle_without_tunnelling": {"enthalpy_at_298_K_kJ_per_mol": {"ωB97M-V": 42.1, "PBE0-D3(BJ)": 37.8, "r²SCAN-D4": 31.7, "ωB97M(2)": 62.7, "CCSD(T)": 50.9}, "agreement": "The 5 values agree on its sign. They span 31 kJ/mol, or 74% of ωB97M-V's.", "its_parts_kJ_per_mol": {"ωB97M-V electronic energy": 56.8, "spin–orbit shift": 0.3, "PBE0-D3(BJ) zero-point energy": -12.0, "heating to 298 K": -3.0}, "PBE0-D3(BJ)_entropy_at_298_K_J_per_mol_K": -120, "ωB97M-V_Gibbs_energy_at_1_bar_kJ_per_mol": {"298 K": 78, "500 K": 104, "700 K": 130}, "D3(BJ)_dispersion's_part_of_PBE0's_value_kJ_per_mol": -8.6}, "saddle_in_PBE0-D3(BJ)": {"imaginary_wavenumber_cm⁻¹": 872, "breaking": [{"bond": "O–H", "length_Å": 1.288, "order": 0.32}, {"bond": "Ti–I", "length_Å": 3.416, "order": 0.2}], "forming": [{"bond": "I–H", "length_Å": 1.813, "order": 0.61}, {"bond": "Ti–O", "length_Å": 1.88, "order": 0.71}], "moving_hydrogen's_intrinsic_charge_e": 0.21, "centre's_intrinsic_charge_e": 1.03, "atoms_Å": "Ti 0.000 0.000 0.000; I -0.376 -2.410 -0.731; I -0.715 1.356 -2.012; I 1.638 2.794 1.085; I -1.562 0.299 1.967; O 1.843 -0.119 0.356; H 2.120 1.087 0.713; H 2.504 -0.789 0.169"}}, "rates": {"method": "Transition-state theory for this one path, with no tunnelling or recrossing, for a free precursor molecule in 100 Pa of the co-reactant. It's capped where the step or its reverse would outrun the collisions of hard spheres 5 Å across. Where the two bind by over about 90 kJ/mol, most of the precursor can be held as their complex, and reacts more slowly than this. It's the forward rate alone, in the high-pressure limit, so a small molecule at a reactor's pressure can be far slower, and a surface far faster. The rates aren't checked against measurements, and an error of 10 kJ/mol changes one 8-fold at 300 °C. The methods share their entropies, whose error can be tenfold too, and isn't in the spread.", "200 °C": {"log10_of_the_rate_per_s": {"ωB97M-V": -1.1, "PBE0-D3(BJ)": -0.6, "r²SCAN-D4": 0.0, "ωB97M(2)": -3.4, "CCSD(T)": -2.1}, "spread_across_methods_in_powers_of_ten": 3.4, "in_ωB97M-V": {"set_by": "the saddle", "ΔH_kJ_per_mol": 43, "log10_of_the_prefactor_of_exp(−ΔH/RT)_per_s": 3.7}}, "300 °C": {"log10_of_the_rate_per_s": {"ωB97M-V": -0.3, "PBE0-D3(BJ)": 0.1, "r²SCAN-D4": 0.7, "ωB97M(2)": -2.1, "CCSD(T)": -1.1}, "spread_across_methods_in_powers_of_ten": 2.8, "in_ωB97M-V": {"set_by": "the saddle", "ΔH_kJ_per_mol": 44, "log10_of_the_prefactor_of_exp(−ΔH/RT)_per_s": 3.8}}, "400 °C": {"log10_of_the_rate_per_s": {"ωB97M-V": 0.4, "PBE0-D3(BJ)": 0.7, "r²SCAN-D4": 1.2, "ωB97M(2)": -1.2, "CCSD(T)": -0.3}, "spread_across_methods_in_powers_of_ten": 2.4, "in_ωB97M-V": {"set_by": "the saddle", "ΔH_kJ_per_mol": 46, "log10_of_the_prefactor_of_exp(−ΔH/RT)_per_s": 3.9}}}, "species": [{"species": "TiI4", "name": "titanium tetraiodide", "formula": "I4Ti", "spin": "singlet", "starts_relaxed": {"by the learned potential": 16, "by DFT, until clearly higher": 3}, "in_PBE0-D3(BJ)": {"bonds_to_the_centre": [{"ligand": "I", "count": 4, "distances_Å": {"Ti–I": 2.528}, "bond_order": 1.17, "relaxed_force_constant_N_per_m": 177, "ligand's_intrinsic_charge_e": -0.21}], "angles_degrees": {"I–Ti–I": [109, 110]}, "centre's_charge_e": {"intrinsic": 0.85, "Bader": 1.71}, "dipole_moment_D": 0.0, "highest_filled_level_eV": -7.77, "orbital_gap_eV": 4.16, "zero_point_energy_kJ_per_mol": 8.7, "entropy_at_298_K_J_per_mol_K": 411, "strongest_harmonic_infrared_bands_[cm⁻¹,km/mol]": [[335, 206]], "atoms_Å": "Ti 0.000 0.000 0.000; I 0.604 -2.451 0.136; I 0.105 0.761 -2.408; I 1.634 1.349 1.380; I -2.341 0.344 0.891"}}, {"species": "H2O", "name": "water", "formula": "H2O", "smiles": "O", "spin": "singlet"}, {"species": "TiI3(OH)", "name": "hydroxotriiodotitanium", "formula": "HI3OTi", "spin": "singlet", "starts_relaxed": {"by the learned potential": 24, "by DFT, until clearly higher": 3}, "in_PBE0-D3(BJ)": {"bonds_to_the_centre": [{"ligand": "I", "count": 3, "distances_Å": {"Ti–I": 2.548}, "bond_order": 1.1, "relaxed_force_constant_N_per_m": 164, "ligand's_intrinsic_charge_e": -0.27}, {"ligand": "OH", "count": 1, "distances_Å": {"Ti–O": 1.74}, "bond_order": 1.18, "relaxed_force_constant_N_per_m": 338, "ligand's_intrinsic_charge_e": -0.26}], "angles_degrees": {"I–Ti–I": [109, 110], "I–Ti–O": [109, 110]}, "centre's_charge_e": {"intrinsic": 1.05, "Bader": 1.91}, "dipole_moment_D": 2.25, "highest_filled_level_eV": -7.55, "orbital_gap_eV": 4.22, "zero_point_energy_kJ_per_mol": 38.5, "entropy_at_298_K_J_per_mol_K": 432, "strongest_harmonic_infrared_bands_[cm⁻¹,km/mol]": [[205, 77], [333, 95], [348, 110], [826, 148], [3951, 403]], "atoms_Å": "Ti 0.000 0.000 0.000; I -0.227 -2.291 -1.092; I -2.268 0.686 0.935; I 1.721 -0.086 1.879; O 0.497 1.158 -1.199; H 0.339 1.623 -2.020"}}, {"species": "HI", "name": "hydrogen iodide", "formula": "HI", "smiles": "I", "spin": "singlet"}], "run_times": ["search over shapes, conformers and spins, with the learned potential OrbMol-v2, 4 runs (2 to 6 atoms): 10 to 37 s each on 4 vCPUs (AMD EPYC).", "PBE0-D3(BJ) relaxations and vibrations, in the DFT code, 2 runs (5 to 6 atoms): 496 to 705 s each on 8 vCPUs (AMD EPYC).", "single points in four functionals, with PBE0's charges and bond orders, in the DFT code, 3 runs (5 to 8 atoms): 117 to 625 s each on 8 vCPUs (AMD EPYC).", "PBE0-D3(BJ) relaxations and vibrations, in the DFT code, 2 runs (2 to 3 atoms): 7 to 9 s each on 4 vCPUs (AMD EPYC).", "single points in four functionals, with PBE0's charges and bond orders, in the DFT code, 2 runs (2 to 3 atoms): 8 to 13 s each on 4 vCPUs (AMD EPYC).", "PBE0 single points without and with spin–orbit coupling, in the DFT code, 4 runs (2 to 6 atoms): 3 to 24 s each on 4 vCPUs (AMD EPYC).", "CCSD(T) in a triple-zeta basis, and MP2 in a quadruple-zeta one, in the DFT code, 3 runs (5 to 8 atoms): 76 to 340 s each on 16 vCPUs (AMD EPYC).", "CCSD(T) in a triple-zeta basis, and MP2 in a quadruple-zeta one, in the DFT code, 2 runs (2 to 3 atoms): 3 s each on 4 vCPUs (AMD EPYC).", "search for the saddle point, with the learned potential OrbMol-v2 (8 atoms): 71 s on 4 vCPUs (AMD EPYC).", "PBE0-D3(BJ) saddle search and vibrations, in the DFT code (8 atoms): 1,726 s on 8 vCPUs (AMD EPYC).", "PBE0 single points without and with spin–orbit coupling, in the DFT code (8 atoms): 29 s on 8 vCPUs (AMD EPYC)."]}